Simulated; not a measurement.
{"formula": "BiGaO3", "space_group": "R-3", "property": "band gap", "method": {"name": "HSE06, without phonons or spin–orbit coupling, but for the values that name the coupling", "program": "dft", "known_error": "In our tests on crystals other than halides to which it gave 4 to 6 eV, HSE06 missed 14 measured band gaps by 0.4 eV on average, nearly always too narrow, and 28 edges of absorption by as much, either way."}, "notes": ["HSE06's band edges were sought on its k-mesh, at points where the ground state's bands lie at or near their edges, and where its own levels pointed to a narrower gap. So a place that symmetry doesn't fix is usually taken from those bands, and is only rough.", "The change that spin–orbit coupling makes to the gap is from HSE06 made self-consistent with it.", "Coordinates of k are in the reciprocal axes of the conventional cell."], "caution": "The crystal's structure or ground state is in some doubt; see the notes after the results.", "values": {"band_gap_eV": 4.16, "gap_type": "indirect", "valence_top_at": "near k = (0.64, −0.39, 0.74)", "conduction_bottom_at": "near k = (0.58, −0.28, 0.44)", "least_direct_gap_eV": 4.23, "least_direct_gap_at": "near k = (0.62, −0.32, 0.59)", "band_gap_with_spin_orbit_eV": 4.03, "least_direct_gap_with_spin_orbit_eV": 4.09}, "structure": {"cell": {"a": 5.131, "c": 19.093}, "sites": [["Bi", "6c", 0, 0, 0.108], ["Ga", "6c", 0, 0, 0.3339], ["O", "18f", 0.0008, 0.3606, 0.943]], "relaxed_in": "r²SCAN+rVV10", "starting_structure": "a calculated one from the Open Quantum Materials Database"}, "ground_state": {"method": "r²SCAN+rVV10", "program": "dft", "energy_above_hull_meV_per_atom": 75, "band_gap_eV": 3.37, "band_gap_with_spin_orbit_eV": 3.25, "magnetic_order": "none"}, "notes_on_the_results": {"notes": ["At their nearest, the two edges' k-points lie 0.17 Å⁻¹ apart.", "The remaining notes are on the crystal's structure and ground state.", "Another structure of this formula, a measured one (COD 4002370) in space group Pcca, lies 59 meV per atom below the crystal."]}, "run_times": {"this_property": ["HSE06 single point with band energies, 2 runs (10 atoms): 11 s (25 k-points, bands at 4 k-points) and 15 s (49 k-points, bands at 7 k-points) on 16 vCPUs (AMD EPYC).", "HSE06+SOC single point with band energies (10 atoms, 25 k-points, bands at 4 k-points): 51 s on 16 vCPUs (AMD EPYC).", "Together these used 21 vCPU-minutes."]}}